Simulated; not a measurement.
{"formula": "NbVRh2", "space_group": "P4/mmm", "property": "magnetic ground state among collinear orders", "method": {"name": "r²SCAN", "program": "dft", "known_error": "On metals of V to Ni other than oxides and halides in our tests, it told rightly whether a magnet has a net moment or is an antiferromagnet in 82 of 96, made strong magnets' net moments 14% too large on average, and gave moments to 13 of 22 that have no magnetic order. Its competing phases and elements may have used any of our builds. Put on one zero, their energies agreed within 0.13 meV per atom in nine of ten, but about one magnetic run in fifty ended in another state."}, "notes": ["The moments are spins alone, and a site's is that within a sphere whose radius is about 0.4 of its atom's shortest bond.", "Plain r²SCAN's moments in the antiferromagnetic metals that we tested were about right where the measured ones are large, but 1 to 2 μB too high where those are about 2 μB or less. Plain r²SCAN also gives moments, small or large, to many metals that have no magnetic order."], "caution": "Some of these results are doubtful; see the notes after them.", "structure": {"cell": {"a": 3.973, "c": 3.733}, "sites": [["Nb", "1a", 0, 0, 0], ["V", "1c", 0.5, 0.5, 0], ["Rh", "2e", 0, 0.5, 0.5]], "relaxed_in": "r²SCAN", "starting_structure": "a calculated one from the Alexandria database"}, "values": {"magnetic_order": "antiferromagnetic", "kind_of_order_is_decided_in_this_method": true, "net_moment_μB_per_formula_unit": 0.0, "site_moments_μB": {"V": [1.51, -1.51]}, "list_of_orders": [{"order": "the ground state's order (spins opposed in all of the V–V pairs at 3.75 Å and half at 3.95 Å)", "energy_meV_per_magnetic_atom": -75}, {"order": "spins opposed in none of the V–V pairs at 3.75 Å and half at 3.95 Å", "energy_meV_per_magnetic_atom": -60}, {"order": "spins opposed in all of the V–V pairs at 3.75 Å and all at 3.95 Å", "energy_meV_per_magnetic_atom": -1.5}, {"order": "parallel spins (1.1 μB on V)", "energy_meV_per_magnetic_atom": 0}]}, "ground_state": {"method": "r²SCAN", "program": "dft", "energy_above_hull_meV_per_atom": 23}, "notes_on_the_results": {"notes": ["By their coarse meshes of k-points, the list's energies can be several meV off.", "Spins are opposed in all of the V–V pairs at 3.73 Å and in half at 3.97 Å. The spins form alternating (101) layers, 2.7 Å apart.", "This is the lowest state found from seven collinear starts. The list's distances and energies, per V, are from rougher runs with fewer k-points, on the structure relaxed from parallel spins. With the two compared states relaxed and with the full k-points, this state lies 81 meV per V below parallel spins. The list leaves out further states, from +9.7 up.", "In its magnetic order, a distortion strains the crystal by up to 0.6%, which is averaged out in the structure that is given."]}}